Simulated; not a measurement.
{"formula": "CaMnFeP2", "space_group": "I-4m2", "property": "band gap", "method": {"name": "HSE06, without phonons or spin–orbit coupling", "program": "dft", "known_error": "In our tests HSE06 and r²SCAN disagreed on which magnets are half-metals, as on Co₂MnSi and Co₂FeSi, and we have no test of one spin's gap against measurement."}, "notes": ["The run keeps the crystal's symmetry, so it could miss a gap that needs orbitals or charges to order.", "HSE06 exaggerates a metal's splitting of the spins, and can make a half-metal of one that really has no such gap, or no moments.", "The remaining notes are on the crystal's structure and ground state.", "r²SCAN puts the magnetic metals Cr, Fe and Co too low in energy beside many of their compounds, so one that has been made can seem unstable, most of all where that element is among its competing phases.", "r²SCAN can give a metal moments that are too large, or that the real one lacks, and can choose the wrong order."], "caution": "The crystal's structure or ground state is in some doubt; see the notes after the results.", "values": {"band_gap_eV": 0.0, "gap_of_one_spin_eV": 0.58}, "structure": {"cell": {"a": 3.873, "c": 11.173}, "sites": [["Ca", "2a", 0, 0, 0], ["Mn", "2c", 0, 0.5, 0.25], ["Fe", "2d", 0, 0.5, 0.75], ["P", "4e", 0, 0, 0.3636]], "relaxed_in": "r²SCAN", "starting_structure": "a calculated one from the Open Quantum Materials Database"}, "ground_state": {"method": "r²SCAN", "program": "dft", "energy_above_hull_meV_per_atom": 84, "band_gap_eV": 0.0, "magnetic_order": "ferrimagnetic", "kind_of_order_is_decided_in_this_method": false}, "notes_on_the_results": {"notes": ["The bands touch, cross or nearly do, so any gap is under 0.05 eV.", "The band edges aren't followed once the gap has closed, so how far the bands overlap or have crossed is unknown.", "It is a half-metal in HSE06: the minority spin has a gap of 0.58 eV, with the Fermi level about 0.4 eV above the gap's lower edge.", "In r²SCAN it isn't a half-metal.", "The remaining notes are on the crystal's structure and ground state.", "The magnetic order is undecided, since the lowest states are too close to rank with confidence."]}, "run_times": {"this_property": ["HSE06 single point with band energies, 2 runs (5 atoms, 243 k-points, spin-polarised): 47 s (bands at 6 k-points) and 57 s (bands at 1 k-point) on 16 vCPUs (AMD EPYC).", "HSE06 single point (5 atoms, 243 k-points, spin-polarised): 73 s on 16 vCPUs (AMD EPYC).", "Together these used 47 vCPU-minutes."]}}